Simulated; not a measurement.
{"formula": "BaZrO3", "space_group": "Pm-3m", "property": "point defect", "of": {"defect": "Cl on O's site"}, "method": {"name": "r²SCAN supercell at one k-point, searched from several starting structures in PBEsol, relaxed in VASP, given its energies by single points in our DFT code, corrected for its size, and set against HSE06's band edges", "program": "VASP 6.6.1 for the supercells' structures, with our DFT code for their energies, our DFT code for the band edges and the permittivity, and pydefect 0.10.1 for the correction", "known_error": "Twenty donors' levels were 0.15 eV from measured ones on average, but the seven deeper than 0.1 eV were 0.4 off and the worst 1.4; formation energies were 0.5 eV off for Schottky and Frenkel pairs, nearly all in halides, and a like calculation of neutral oxygen vacancies was 0.8 eV off. All those tests but the oxygen vacancies' had VASP's energies for the supercells, and not our DFT code's. The cells weren't relaxed again in our DFT code, which would usually change the energies only slightly."}, "notes": ["Charges from +1 to −1 were calculated, in a supercell of 60 atoms whose images lie 10.3 Å apart. There, at one mean-value k-point, away from Γ, VASP relaxed six defect structures with PBEsol, and then, with r²SCAN, the best at each charge that the defect held. A relaxation stops, often at its first step in the second functional, once it is predicted to gain under 4 meV more in the first or 8 meV in the second, and that gain is counted. One that runs out of steps may have up to 50 meV left. The size correction (after Kumagai and Oba) uses a static permittivity of 54.", "The remaining notes are on the crystal's structure and ground state.", "The gap in r²SCAN is typically 20 to 30% too narrow, by our tests."], "caution": "Some of these results are doubtful; see the notes after them.", "structure": {"cell": {"a": 4.205}, "sites": [["Ba", "1a", 0, 0, 0], ["Zr", "1b", 0.5, 0.5, 0.5], ["O", "3c", 0, 0.5, 0.5]], "relaxed_in": "r²SCAN", "starting_structure": "a measured one from the Crystallography Open Database"}, "values": {"host_band_gap_eV": 4.69, "stable_charges": [1, 0], "further_charges_may_be_stable": true, "transition_levels": [{"charges": "+1/0", "above_valence_band_eV": 4.69, "below_conduction_band_eV": 0.0, "kind": "shallow donor"}], "formation_energy_with_fermi_level_at_valence_band_top_eV": {"+1": -1.56, "0": 3.12}, "formation_energy_with_fermi_level_in_mid_gap_eV": 0.78, "growth_for_these_energies": {"favours_the_defect": "most", "chemical_potentials_from_elements_at_0_K_eV": {"Cl": -3.76, "O": -5.42}, "in_equilibrium_with": ["solid BaCl₂ from the Materials Project", "solid ZrO (structure by analogy)"]}}, "ground_state": {"method": "r²SCAN", "program": "our DFT code", "energy_above_hull_meV_per_atom": 0, "magnetic_order": "none"}, "notes_on_the_results": {"notes": ["Aligned by the mean electrostatic potential, HSE06's valence-band top lies 0.72 eV below r²SCAN's, and its conduction-band bottom 0.28 eV above r²SCAN's, whose gap is 3.68 eV with the supercell's settings. Unless it is said below, a deep level stays put while those edges move, so its depth changes by that edge's shift.", "The formation energies and levels are from single points in our DFT code with r²SCAN, at the same k-point, on the structures that VASP relaxed: the perfect cell's and the defect's at a charge of +1. The elements' energies are our DFT code's too, as the chemical potentials are. The structures, the spins, the orbitals that decide which states count and the band masses are VASP's. So are r²SCAN's own gap and band edges above.", "The level (+1/0) is shallow: no deeper state of its electron was found by a search that began in PBEsol, and a hydrogen-like model with a calculated band mass of 0.69 free-electron masses binds it by under 0.01 eV.", "At a charge of +1, it has 2 Zr at 2.43 Å and 4 Ba at 3.08 to 3.10 Å, where O had 2 Zr at 2.10 Å and 4 Ba at 2.97 Å.", "At a charge of −1 each of the search's usual starting structures that settled in PBEsol left the extra electrons in its conduction band, which lies too low, or just below it, in an orbital that reaches far from the defect. In the perfect supercell, the best of nine other k-points puts the lowest empty level 0.12 eV higher than the usual one does. So two distorted starting structures were relaxed again at that k-point, whose total energies can't be set against the usual one's. None gave a settled structure with those electrons localised below the usual k-point's conduction band. A DX centre isn't ruled out.", "Cl₂ and O₂ are taken as no richer than at 1000 K and 1 bar, and all else is at 0 K. With the Fermi level less than 1.56 eV above the valence-band top its energy is below zero, so it would form until it had pushed the Fermi level back.", "Only the nearest neighbours are listed, so longer bonds may be left out. HSE06 often makes so wide a gap too narrow, by a few tenths of an eV or, in the widest, by over 2 eV, so levels may lie further from one edge or both than is given, and one just inside the true gap may be missed. The edges' error also passes into the formation energies of charged states, and of those with a shallow or localised carrier."]}, "run_times": {"this_property": ["Our DFT code, r²SCAN single point, 3 runs: from 2 s (5 atoms, 128 k-points) to 24 s (60 atoms, 1 k-point, charged cell) on 4 vCPUs, summing to 36 s.", "Our DFT code, HSE06 single point with band energies (5 atoms, 5×5×5 k-mesh, bands at 1 k-point): 8 s on 16 vCPUs (AMD EPYC).", "Our DFT code, r²SCAN single point with band energies (5 atoms, 256 k-points, bands at 4 k-points): 4 s on 4 vCPUs (AMD EPYC).", "Our DFT code, r²SCAN DFPT Γ-point phonons, permittivity and Born charges with their ground state (5 atoms, 128 k-points, 128-point k-mesh for the density and further k-points of its own for the field's response): 17 s on 4 vCPUs (AMD EPYC).", "pydefect, finite-size charge corrections, 6 runs: 2 to 3 s each on 4 vCPUs (AMD EPYC), summing to 13 s.", "Its runs, timed or not, include those on the perfect crystal, and any on an element, but not those behind its hull of competing phases."]}}